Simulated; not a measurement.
{"formula": "Y8SiAs4S3", "space_group": "R-3m", "property": "Bader charges", "method": {"name": "r²SCAN, with Bader's analysis of the density", "program": "our DFT code", "known_error": "In our tests on over 100 crystals, our DFT code's and VASP's mean charges of an element differed by 0.01 e in the median, and by about 0.3 e at most, in perchlorates, where our DFT code's match a calculation with all the electrons."}, "notes": ["A Bader charge is not an oxidation state: in a salt it's usually smaller, and in an alloy it also counts how the atoms share the space.", "Our own script averages the atoms' charges, and gives any maximum of the density on a bond between two like atoms of a non-metal or metalloid to those atoms.", "Electrons between the atoms, as in an electride, count as an atom's unless the density has a maximum there."], "values": {"mean_charges_e": {"Y": 1.8, "Si": -2.09, "As": -1.89, "S": -1.57}, "mean_basin_volumes_Å3": {"Y": 15.6, "Si": 33.5, "As": 32.7, "S": 29.0}}, "structure": {"cell": {"a": 8.109, "c": 19.811}, "sites": [["Y", "6c", 0, 0, 0.249], ["Y", "18h", 0.1651, 0.8349, 0.0826], ["Si", "3a", 0, 0, 0], ["As", "3b", 0, 0, 0.5], ["As", "9d", 0.5, 0, 0.5], ["S", "9e", 0.5, 0, 0]], "relaxed_in": "r²SCAN", "starting_structure": "a calculated one from the Alexandria database"}, "ground_state": {"method": "r²SCAN", "program": "our DFT code", "energy_above_hull_meV_per_atom": 11, "magnetic_order": "none"}, "run_times": {"this_property": ["Our DFT code, r²SCAN single point with Bader charges (16 atoms, 676 k-points): 22 s on 16 vCPUs (AMD EPYC)."]}}